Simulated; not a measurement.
{"formula": "MgV2O6", "space_group": "C2/m", "property": "effective masses", "method": {"name": "r²SCAN without spin–orbit coupling or phonons, as the bare bands' conductivity masses, averaged over each edge's carriers at 300 K", "program": "The DFT code and BoltzTraP2 26.3.1"}, "notes": ["A carrier's mass is the harmonic mean over directions.", "The distance to the next band is the least at one k-point, among the states within 0.1 eV of the edge.", "Coordinates of k are in the reciprocal axes of the conventional cell.", "The remaining notes are on the crystal's structure and ground state.", "A real form can lie above another if it is made at high pressure or temperature. DFT can also misrank two forms, as r²SCAN puts rutile above anatase, and hcp Co above bcc.", "In our tests on thirteen oxides of pentavalent V, the gap in r²SCAN was from 13% narrower than the measured one to 30% wider, and more often wider."], "caution": "Some of these results are doubtful; see the notes after them.", "structure": {"cell": {"a": 9.327, "b": 3.439, "c": 6.785, "beta": 111.56}, "sites": [["Mg", "2a", 0, 0, 0], ["V", "4i", 0.1953, 0, 0.6597], ["O", "4i", 0.0418, 0, 0.7268], ["O", "4i", 0.3084, 0, 0.4363], ["O", "4i", 0.3489, 0, 0.8853]], "relaxed_in": "r²SCAN", "starting_structure": "a calculated one from the Open Quantum Materials Database"}, "values": {"electron_mass_mₑ": 3.6, "electron_masses_by_direction_mₑ": {"along b": 1.8, "at 6° from the normal to the bc plane": 5.0, "at 6° from c": 17}, "electron_density_of_states_mass_mₑ": 11, "effective_density_of_conduction_states_at_300_K_per_cm3": 9.4e+20, "conduction_bottom_at": "near k = (0.57, 0.4, −0.59)", "distance_to_the_next_conduction_band_eV": 0.0, "hole_mass_mₑ": 2.1, "hole_masses_by_direction_mₑ": {"at 10° from a": 1.3, "at 10° from the normal to the ab plane": 2.8, "along b": 3.1}, "hole_density_of_states_mass_mₑ": 6.9, "effective_density_of_valence_states_at_300_K_per_cm3": 4.5e+20, "valence_top_at": "near k = (0.47, 0.36, 0.34)", "distance_to_the_next_valence_band_eV": 0.15}, "ground_state": {"method": "r²SCAN", "program": "dft", "energy_above_hull_meV_per_atom": 13, "magnetic_order": "none"}, "notes_on_the_results": {"notes": ["The remaining notes are on the crystal's structure and ground state.", "The crystal's relaxation began in space group P-1 with 9 atoms in the primitive cell, and ended within 0.03 Å of the higher symmetry of space group C2/m.", "The crystal lies 13 meV per atom above another structure of this formula, one built by analogy with a form of NiV₂O₆, in space group C2/c."], "on_the_method": {"known_error": "We have no test on bands as narrow as its electrons', whose masses depend strongly on the functional, and whose real carriers often hop as small polarons, while in our tests the holes' masses of nine semiconductors were 13% off HSE06's."}}, "run_times": {"this_property": ["r²SCAN single point with band energies, 2 runs (9 atoms, 108 k-points): 6 s (bands at 2 k-points) and 11 s (bands at 144 k-points) on 4 vCPUs (AMD EPYC).", "r²SCAN single point with band energies, 4 runs (9 atoms, 108 k-points): from 6 s (bands at 266 k-points) to 11 s (bands at 320 k-points) on 16 vCPUs (AMD EPYC), summing to 35 s.", "BoltzTraP2, band interpolation and Boltzmann transport (9 atoms, 6 bands, 646 irreducible k-points): 14 s on 4 vCPUs (Intel Xeon).", "Together these used 11 vCPU-minutes."]}}